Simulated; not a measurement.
{"formula": "PbSnGeBr6", "space_group": "P4_2nm", "property": "relaxed structure and formation energy", "method": {"name": "r²SCAN+rVV10", "program": "dft"}, "notes": ["A learned potential took the relaxation's first steps, and DFT finished it. No distortion of lower symmetry was looked for, except any that an order of spins or orbitals brings, so the crystal may be unstable against one.", "The values with spin–orbit coupling rest on a further run, with no atom moved. All the others leave it out. In our tests on four compounds of Pb, formation energies lay 0.12 eV per atom below measured enthalpies on average without the coupling, and 0.03 below with it.", "The hull is built from a list of measured and predicted phases of these elements, in the same method. Most of those were relaxed by a learned potential and then loosely by DFT, which in a few left the potential's cell as it was.", "Without spin–orbit coupling, which lowers free atoms of Tl, Pb, Bi and Po, the cohesive energy is too high.", "A label such as Br1 counts that element's sites, in the structure's order.", "Our list of phases has no other structure of this formula, so none was compared.", "Without spin–orbit coupling, the gap in r²SCAN+rVV10 of a compound of Pb, Bi or Po can be far wider than the real one, as it is in PbTe and Bi₂Te₃.", "With spin–orbit coupling a gap in r²SCAN+rVV10 is usually too narrow, so it needn't be nearer the real one than the gap without."], "structure": {"cell": {"a": 6.914, "c": 12.919}, "sites": [["Pb", "2a", 0, 0, 0], ["Sn", "2a", 0, 0, 0.3316], ["Ge", "2a", 0, 0, 0.6664], ["Br", "4c", 0.1935, 0.1935, 0.5064], ["Br", "4c", 0.1987, 0.1987, 0.8218], ["Br", "4c", 0.2149, 0.2149, 0.1686]], "relaxed_in": "r²SCAN+rVV10", "before_relaxation": {"source": "a calculated one from the Alexandria database", "space_group": "P4_2nm", "cell": {"a": 7.003, "c": 13.199}, "sites": [["Pb", "2a", 0, 0, 0], ["Sn", "2a", 0, 0, 0.3315], ["Ge", "2a", 0, 0, 0.6665], ["Br", "4c", 0.1916, 0.1916, 0.5067], ["Br", "4c", 0.1969, 0.1969, 0.822], ["Br", "4c", 0.2127, 0.2127, 0.1687]]}}, "values": {"formation_energy_eV_per_atom": -0.756, "energy_above_hull_meV_per_atom": 61, "cohesive_energy_eV_per_atom": 2.92, "band_gap_eV": 1.87, "gap_is_direct": false, "least_direct_gap_eV": 2.08, "density_g_per_cm3": 4.72, "volume_Å3_per_atom": 34.31, "magnetic_order": "none", "formation_energy_with_spin_orbit_eV_per_atom": -0.719, "band_gap_with_spin_orbit_eV": 1.49, "least_direct_gap_with_spin_orbit_eV": 1.71, "dimensions_of_bonding": 3, "is_polar": true, "nearest_neighbours_Å": {"Ge–Br": 2.79, "Sn–Br": 2.95, "Pb–Br": 3.0}, "neighbours": {"Pb": "6 Br (2 at 3.00, 2 at 3.01 and 2 at 3.03 Å) [PbBr₆ octahedron, angles 80 to 96°]", "Sn": "6 Br (4 at 2.95 and 2 at 2.97 Å) [SnBr₆ octahedron, angles 80 to 95°]", "Ge": "6 Br (4 at 2.79 and 2 at 2.80 Å) [GeBr₆ octahedron, angles 85 to 93°]", "Br1": "1 Ge at 2.80 Å, 1 Sn at 2.95 Å and 1 Pb at 3.00 Å", "Br2": "1 Ge at 2.79 Å, 1 Sn at 2.95 Å and 1 Pb at 3.01 Å", "Br3": "1 Ge at 2.79 Å, 1 Sn at 2.97 Å and 1 Pb at 3.03 Å"}, "lowest_mixture_of_other_formulas": [{"formula": "GeBr2", "space_group": "P2_1/c", "share_of_atoms": 0.333, "formation_energy_eV_per_atom": -0.563, "structure_is_from": "the Materials Project"}, {"formula": "PbBr2", "space_group": "Pnma", "share_of_atoms": 0.333, "formation_energy_eV_per_atom": -1.055, "structure_is_from": "the Materials Project"}, {"formula": "SnBr2", "space_group": "Pnma", "share_of_atoms": 0.333, "formation_energy_eV_per_atom": -0.832, "structure_is_from": "the Materials Project"}], "energy_above_that_mixture_meV_per_atom": 61}, "notes_on_the_results": {"notes": ["Through its 6 Br, Pb shares edges with 1 Sn and 1 Ge, and corners with 4 Sn and 4 Ge. Through its 6 Br, Sn shares edges with 1 Pb and 1 Ge, and corners with 4 Pb and 4 Ge. Through its 6 Br, Ge shares edges with 1 Pb and 1 Sn, and corners with 4 Pb and 4 Sn.", "The formation energy is relative to fcc Pb, grey Sn, diamond Ge and solid Br₂.", "No moments survive from a start with parallel spins.", "The band gap is indirect, from a point near k = (0, 0, 0.33) to R. The least direct gap lies at Γ. Here k is in the reciprocal axes of the conventional cell."], "on_the_method": {"known_error": "On compounds with a large volume per atom in our tests, it missed measured formation enthalpies by 0.06 eV per atom and volumes by 1.7% on average. Its competing phases and elements may have used any of our builds. Put on one zero, their energies agreed within 0.13 meV per atom in nine of ten, but about one magnetic run in fifty ended in another state."}}, "run_times": {"relaxation_and_ground_state": ["The learned potential PET-MAD, first guess at the structure, which DFT may not use (18 atoms): 15 s on 4 vCPUs (AMD EPYC).", "r²SCAN+rVV10 single point, 3 runs (18 atoms): from 16 s (18 k-points) to 33 s (16 k-points, spin-polarised) on 4 vCPUs (Intel Xeon), summing to 79 s.", "r²SCAN+rVV10 relaxation (18 atoms, 16 k-points, 5 steps): 14 s on 16 vCPUs (Intel Xeon).", "r²SCAN+rVV10 single point with band energies (18 atoms, 16 k-points, bands at 30 k-points): 15 s on 16 vCPUs (Intel Xeon).", "r²SCAN+rVV10 single point with band energies, 2 runs (18 atoms, 16 k-points): 18 s (bands at 6 k-points) and 24 s (bands at 10 k-points) on 4 vCPUs (Intel Xeon).", "r²SCAN+rVV10+SOC single point with band energies, 2 runs (18 atoms, 18 k-points): 28 s (bands at 11 k-points) and 42 s (with a search for the band edges over many further k-points) on 16 vCPUs (Intel Xeon).", "Together these used 35 vCPU-minutes."]}}